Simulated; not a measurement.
{"formula": "Ta3MoFe2", "space_group": "P4/mmm", "property": "relaxed structure and formation energy", "method": {"name": "r²SCAN", "program": "our DFT code", "known_error": "On magnetic metals in our tests, it missed measured formation enthalpies by 0.08 eV per atom and volumes by 2% on average. Its competing phases and elements may have used any of our builds. Put on one zero, their energies agreed within 0.13 meV per atom in nine of ten, but about one magnetic run in fifty ended in another state."}, "notes": ["A learned potential took the relaxation's first steps, and DFT finished it. No distortion of lower symmetry was looked for, except any that an order of spins or orbitals brings, so the crystal may be unstable against one.", "The values with spin–orbit coupling rest on a further run, with no atom moved and the spins started along c. All the others leave it out. In our tests on six compounds, our DFT code and VASP differed by 0.01 eV per atom on average in the coupling's effect on the formation energy.", "The hull is built from a list of measured and predicted phases of these elements, in the same method. Most of those were relaxed by a learned potential and then loosely by DFT, which in a few left the potential's cell as it was.", "In our tests the cohesive energies of 22 transition metals missed by 0.4 eV per atom on average, and a compound carries its elements' errors in proportion.", "The states at the Fermi level are averaged over about 0.1 eV.", "A label such as Ta1 counts that element's sites, in the structure's order.", "The formation energy is relative to bcc Ta, bcc Mo and ferromagnetic bcc Fe.", "Our list of phases has no other structure of this formula, so none was compared.", "r²SCAN puts the magnetic metals Cr, Fe and Co too low in energy beside many of their compounds, so one that has been made can seem unstable, most of all where that element is among its competing phases. In our tests, the formation energies of CoSb, Co₂P, Zr₂Co, HfCo₂, FeGe, FeSi and Cr₃Si lay about 0.1 to 0.2 eV per atom above measured ones, but those of Pt's alloys with Cr or Fe (CrPt₃, FePt, FePt₃ and Fe₃Pt) lay about as far below.", "r²SCAN can give a metal moments that are too large, or that the real one lacks, and can choose the wrong order."], "structure": {"cell": {"a": 3.142, "c": 9.206}, "sites": [["Ta", "1a", 0, 0, 0], ["Ta", "2g", 0, 0, 0.327], ["Mo", "1d", 0.5, 0.5, 0.5], ["Fe", "2h", 0.5, 0.5, 0.1588]], "relaxed_in": "r²SCAN", "before_relaxation": {"source": "a calculated one from the Alexandria database", "space_group": "P4/mmm", "cell": {"a": 3.149, "c": 9.24}, "sites": [["Ta", "1a", 0, 0, 0], ["Ta", "2g", 0, 0, 0.3267], ["Mo", "1d", 0.5, 0.5, 0.5], ["Fe", "2h", 0.5, 0.5, 0.159]]}}, "values": {"formation_energy_eV_per_atom": -0.07, "energy_above_hull_meV_per_atom": 59, "cohesive_energy_eV_per_atom": 6.54, "band_gap_eV": 0.0, "states_at_fermi_level_per_eV_per_atom": 0.66, "unenhanced_sommerfeld_coefficient_mJ_per_K2_per_mol_of_atoms": 1.55, "density_g_per_cm3": 13.71, "volume_Å3_per_atom": 15.15, "magnetic_order": "antiferromagnetic", "kind_of_order_is_decided_in_this_method": true, "net_moment_μB_per_formula_unit": 0.0, "formation_energy_with_spin_orbit_eV_per_atom": -0.083, "band_gap_with_spin_orbit_eV": 0.0, "states_at_fermi_level_with_spin_orbit_per_eV_per_atom": 0.65, "dimensions_of_bonding": 3, "is_polar": false, "nearest_neighbours_Å": {"Ta–Fe": 2.66, "Ta–Mo": 2.73}, "neighbours": {"Ta1": "8 Fe at 2.66 Å and 6 Ta (2 at 3.01 and 4 at 3.14 Å)", "Ta2": "4 Fe at 2.71 Å, 4 Mo at 2.73 Å and 6 Ta (1 at 3.01, 4 at 3.14 and 1 at 3.18 Å)", "Mo": "8 Ta at 2.73 Å, 2 Fe at 3.14 Å and 4 Mo at 3.14 Å", "Fe": "8 Ta (4 at 2.66 and 4 at 2.71 Å), 5 Fe (1 at 2.92 and 4 at 3.14 Å) and 1 Mo at 3.14 Å"}, "lowest_mixture_of_other_formulas": [{"formula": "Ta6Fe7", "space_group": "R-3m", "share_of_atoms": 0.619, "formation_energy_eV_per_atom": -0.094, "structure_is_from": "the Materials Project"}, {"formula": "Ta3Mo2", "space_group": "R-3m", "share_of_atoms": 0.238, "formation_energy_eV_per_atom": -0.177, "structure_is_from": "Alexandria"}, {"formula": "TaMo", "space_group": "Pm-3m", "share_of_atoms": 0.143, "formation_energy_eV_per_atom": -0.199, "structure_is_from": "OQMD"}], "energy_above_that_mixture_meV_per_atom": 59}, "run_times": {"relaxation_and_ground_state": ["The learned potential PET-OMat, first guess at the structure, which DFT may not use (6 atoms): 6 s on 4 vCPUs (AMD EPYC).", "Our DFT code, r²SCAN single point, 4 runs (6 atoms, spin-polarised): from 11 s (100 k-points) to 33 s (486 k-points, light settings) on 4 vCPUs (AMD EPYC), summing to 92 s.", "Our DFT code, r²SCAN relaxation (6 atoms, 392 k-points, spin-polarised, 5 steps): 22 s on 4 vCPUs (AMD EPYC).", "Our DFT code, r²SCAN relaxation, 4 runs (spin-polarised): from 13 s (6 atoms, 968 k-points, 4 steps) to 22 s (12 atoms, 484 k-points, 4 steps) on 16 vCPUs (AMD EPYC), summing to 74 s.", "Our DFT code, r²SCAN single point, 19 runs: from 7 s (6 atoms, 486 k-points, light settings) to 32 s (12 atoms, 324 k-points, spin-polarised, light settings) on 4 vCPUs (AMD EPYC), summing to 6.0 min.", "Our DFT code, r²SCAN single point, 6 runs (spin-polarised): from 12 s (12 atoms, 300 k-points, light settings) to 34 s (24 atoms, 192 k-points, light settings) on 16 vCPUs (AMD EPYC), summing to 1.8 min.", "Our DFT code, r²SCAN single point with band energies (12 atoms, 484 k-points, bands at 151 k-points, spin-polarised): 31 s on 16 vCPUs (AMD EPYC).", "Our DFT code, r²SCAN single point with density of states (12 atoms, 98 k-points, 784-point k-mesh for the density of states, spin-polarised): 20 s on 16 vCPUs (AMD EPYC).", "Our DFT code, r²SCAN+SOC single point with density of states (12 atoms, 98 k-points, 784-point k-mesh for the density of states): 43 s on 16 vCPUs (AMD EPYC).", "Together these used 1.7 vCPU-hours."]}}